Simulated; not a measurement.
{"formula": "Cu3PO4", "space_group": "P-3m1", "property": "band gap", "method": {"name": "HSE06, without phonons or spin–orbit coupling, but for the values that name the coupling", "program": "dft", "known_error": "In our tests on 80 compounds of Cu or Ag, HSE06 missed the measured gap by 0.35 eV on average, and was usually too narrow."}, "notes": ["The remaining notes are on the crystal's structure and ground state.", "r²SCAN binds monovalent Cu in oxides too weakly against divalent Cu and the metal, by about 0.1 eV for each Cu atom in our test against measurement. So it makes Cu₂O unstable against CuO and Cu, though the real one is stable."], "values": {"band_gap_eV": 1.97, "gap_type": "indirect", "valence_top_at": "M", "conduction_bottom_at": "Γ", "least_direct_gap_eV": 2.46, "least_direct_gap_at": "Γ", "band_gap_with_spin_orbit_eV": 1.96}, "structure": {"cell": {"a": 6.308, "c": 5.272}, "sites": [["Cu", "6i", 0.1332, 0.8668, 0.2343], ["P", "2d", "1/3", "2/3", 0.8077], ["O", "2d", "1/3", "2/3", 0.0991], ["O", "6i", 0.2018, 0.7982, 0.6999]], "relaxed_in": "r²SCAN", "starting_structure": "a calculated one from the Open Quantum Materials Database"}, "ground_state": {"method": "r²SCAN", "program": "dft", "energy_above_hull_meV_per_atom": 98, "band_gap_eV": 0.73, "magnetic_order": "none"}, "notes_on_the_results": {"notes": ["The gap with spin–orbit coupling is HSE06's, less the 0.01 eV that the coupling takes from the gap in r²SCAN on this structure."]}, "run_times": {"this_property": ["HSE06 single point with band energies (16 atoms, 5×5×5 k-mesh, bands at 1 k-point): 73 s on 16 vCPUs (AMD EPYC).", "r²SCAN+SOC single point with band energies (16 atoms, 5×5×5 k-mesh, with a search for the band edges): 2.6 min on 16 vCPUs (AMD EPYC).", "Together these used 61 vCPU-minutes.", "Of these, the runs added for a study of the band edges with spin–orbit coupling used 42 vCPU-minutes."]}}